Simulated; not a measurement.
{"formula": "In3Sb", "space_group": "Pmmm", "property": "plasma frequency and Fermi velocity", "method": {"name": "r²SCAN+rVV10", "program": "The DFT code and BoltzTraP2 26.3.1", "known_error": "In our tests on 28 metals, its plasma frequencies missed the measured ones by 13% in the median and were mostly too high, most of all in the magnets Fe and FeSn, at 1.7 and 2.6 times the measured."}, "notes": ["BoltzTraP2 interpolated the bands from 825 irreducible k-points. The sums over the Fermi surface are at 300 K, without spin–orbit coupling. The plasma frequency is Drude's, unscreened. All electrons are taken to have one mean free path λ, which isn't calculated. Correlations that make electrons heavier are left out."], "caution": "The crystal's structure or ground state is in some doubt; see the notes after the results.", "structure": {"cell": {"a": 3.371, "b": 4.001, "c": 7.891}, "sites": [["In", "1a", 0, 0, 0], ["In", "2t", 0.5, 0.5, 0.2561], ["Sb", "1c", 0, 0, 0.5]], "relaxed_in": "r²SCAN+rVV10", "starting_structure": "a calculated one from the Alexandria database"}, "values": {"plasma_frequency_eV": 7.68, "rms_fermi_velocity_1e5_m_per_s": 12.5, "resistivity_times_mean_free_path_1e-16_ohm_m2": 11.1, "lowest_plasma_frequency_eV": 6.59, "highest_plasma_frequency_eV": 8.52, "resistivity_times_mean_free_path_along_best_axis_1e-16_ohm_m2": 9.17, "resistivity_times_mean_free_path_along_worst_axis_1e-16_ohm_m2": 15.2}, "ground_state": {"method": "r²SCAN+rVV10", "program": "dft", "energy_above_hull_meV_per_atom": 145, "magnetic_order": "none"}, "notes_on_the_results": {"notes": ["The plasma frequency is 8.52 eV along a, 7.79 along b and 6.59 along c, with a root mean square of 7.68. On their own k-mesh, these sums have 0.38 states per eV and atom at the Fermi level.", "The resistivity times λ is 9.17 × 10⁻¹⁶ Ω m² along a, 10.4 along b and 15.2 along c, with a harmonic mean of 11.1.", "The remaining notes are on the crystal's structure and ground state.", "The crystal's relaxation moved far from the starting structure."]}, "run_times": {"this_property": ["r²SCAN+rVV10 single point with band energies (4 atoms, 432 k-points, bands at 132 k-points): 13 s on 4 vCPUs (Intel Xeon).", "r²SCAN+rVV10 single point with band energies, 4 runs (4 atoms, 432 k-points): from 4 s (bands at 320 k-points) to 14 s (bands at 825 k-points) on 16 vCPUs, summing to 37 s.", "BoltzTraP2, band interpolation and Boltzmann transport, 3 runs (4 atoms): from 12 s (8 bands, 825 irreducible k-points) to 16 s (8 bands, 318 irreducible k-points) on 4 vCPUs (AMD EPYC), summing to 41 s.", "Together these used 13 vCPU-minutes."]}}